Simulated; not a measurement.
{"formula": "BiScO3", "space_group": "C2/c", "property": "surface energy and band edges", "of": {"face": "(2 0 -1)", "termination": "half a plane of Sc, with Bi at 0.55 Å beneath it as cut"}, "method": {"name": "r²SCAN on a slab, with HSE06 for the band edges that are marked so", "program": "dft", "known_error": "In our tests on ten faces, ionisation energies were on average 0.4 eV off in HSE06 and 0.8 in r²SCAN, and up to 1.1 and 1.7 too low (MgO), and seven faces' affinities 0.3 and 0.4 eV off on average, and up to 0.9 and 1.2; the surface energy is untested."}, "notes": ["The band edges are the crystal's own, and leave out the face's states in the gap.", "The cut leaves half of one plane on each side, and a face that ends in a whole plane can have very different values.", "The cut breaks 8.8 Sc–O (2.08 to 2.17 Å) and 3.5 Bi–O (2.20 Å) bonds per nm², besides 3.5 Bi–O (2.90 Å) contacts, for the two new faces together.", "The slab is bare and stoichiometric. A learned potential (PET-OMat) chose its cut and starting positions, from which r²SCAN relaxed it, with its middle held. A reconstruction may have been missed.", "The remaining notes are on the crystal's structure and ground state.", "With spin–orbit coupling a gap in r²SCAN is usually too narrow, so it needn't be nearer the real one than the gap without."], "caution": "Some of these results are doubtful; see the notes after them.", "values": {"surface_energy_J_per_m2": 1.04, "ionisation_energy_eV": 5.02, "electron_affinity_eV": 1.79, "ionisation_energy_hse06_eV": 5.45, "electron_affinity_hse06_eV": 1.56, "gap_at_face_eV": 3.01, "empty_surface_states_below_conduction_bottom_eV": 0.22, "tensile_surface_stress_averaged_over_directions_N_per_m": 0.9, "outer_atoms_move_out_from_slab_middle_A": {"Sc": -0.37}}, "structure": {"cell": {"a": 9.889, "b": 5.833, "c": 10.063, "beta": 108.47}, "sites": [["Bi", "8f", 0.1354, 0.1826, 0.6337], ["Sc", "4c", 0.25, 0.25, 0], ["Sc", "4e", 0, 0.2479, 0.25], ["O", "8f", 0.0809, 0.182, 0.082], ["O", "8f", 0.1474, 0.0317, 0.8344], ["O", "8f", 0.1602, 0.4642, 0.3673]], "relaxed_in": "r²SCAN", "starting_structure": "a calculated one from the Materials Project", "slab": {"atoms": 200, "thickness_A": 24.3, "surface_cell": {"a": 5.83, "b": 19.41, "gamma": 90.0}}}, "ground_state": {"method": "r²SCAN", "program": "dft", "energy_above_hull_meV_per_atom": 25, "magnetic_order": "none"}, "notes_on_the_results": {"notes": ["Relaxing forms new Bi–O bonds of 2.14 Å in place of severed ones.", "The values leave out spin–orbit coupling, which takes the crystal's gap from 3.23 to 2.95 eV, and can move both band edges.", "Another cut of this face, which the learned potential puts about as low or lower, wasn't calculated to the end or failed a check.", "The remaining notes are on the crystal's structure and ground state.", "The crystal's relaxation began in space group Cc with 20 atoms in the primitive cell, and ended within 0.03 Å of the higher symmetry of space group C2/c.", "Without spin–orbit coupling, a wide gap in r²SCAN of an oxide of Bi is typically within about 10% of the measured edge of absorption."]}, "run_times": {"this_property": ["The learned potential PET-OMat, first guess at the structure, which DFT may not use (20 atoms): 11 s on 4 vCPUs (Intel Xeon).", "The learned potential PET-OMat, screening and relaxations of candidate slabs, 3 runs (at most 128 atoms): from 4.0 min (1 face) to 11 min (15 faces) on 16 vCPUs (AMD EPYC), summing to 20 min.", "r²SCAN relaxation in a fixed cell, 6 runs (cell with vacuum): from 4.4 min (60 atoms, 6 k-points, 8 steps) to 76 min (200 atoms, 4 k-points, 10 steps) on 16 vCPUs (AMD EPYC), summing to 3.4 h.", "r²SCAN single point, 13 runs: from 29 s (40 atoms, 20 k-points) to 47 min (200 atoms, 8 k-points, cell with vacuum) on 16 vCPUs, summing to 79 min.", "r²SCAN single point, 2 runs (20 atoms): 20 s (40 k-points) and 27 s (48 k-points) on 4 vCPUs (AMD EPYC).", "r²SCAN single point (100 atoms, 60 k-points, cell with vacuum): 15 min on 32 vCPUs (AMD EPYC).", "r²SCAN single point with band energies, 2 runs (cell with vacuum): 14 min (100 atoms, 8 k-points, bands at 22 k-points) and 60 min (200 atoms, 4 k-points, bands at 14 k-points) on 16 vCPUs (AMD EPYC).", "r²SCAN single point with band energies, 2 runs (20 atoms, bands at 1 k-point): 10 s (24 k-points) and 10 s (30 k-points) on 4 vCPUs (AMD EPYC).", "r²SCAN single point with band energies (200 atoms, 8 k-points, bands at 14 k-points, cell with vacuum): 35 min on 32 vCPUs (AMD EPYC).", "HSE06 single point with band energies (20 atoms, 24 k-points, bands at 1 k-point): 85 s on 16 vCPUs (AMD EPYC).", "HSE06 single point (60 atoms, 6 k-points, cell with vacuum): 28 min on 16 vCPUs (AMD EPYC).", "HSE06 single point, 2 runs (120 atoms, cell with vacuum): 1.7 h (3 k-points) and 2.2 h (4 k-points) on 32 vCPUs (Intel Xeon).", "Together these used 261 vCPU-hours.", "These runs were for 4 cuts of its faces together."]}}